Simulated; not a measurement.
{"series": "β-Hydride elimination from iBu in Al(iBu)Z2, in the gas", "what_changes": "the ligand Z, which stays", "about": "These values are gathered from the members' own records, and the series may have further members that aren't given here. A pair of members is compared in the methods that have both. The methods disagree on it if two put it in opposite orders, each by more than any stated margin, and it's otherwise too close to tell if one is within that margin. Signs are counted likewise. A percentage is null where the mean size is within the margin. Agreement between methods doesn't show that they're right.", "quantities": [{"quantity": "the reaction's enthalpy at 298 K, in kJ/mol", "methods_and_checks": ["Single points, in Gaussian bases, on PBE0-D3(BJ) structures, with shared vibrational and spin–orbit terms. CCSD(T) is in a triple-zeta basis, with MP2's correction to quadruple zeta. A member may never have been made. The check that follows covers only the members that are marked as within it. On 16 measured enthalpies of reductive elimination (of H2, CH4, SiH4 or a halogen, mostly from groups 13 and 14), ωB97M-V is off by a mean of 11 kJ/mol (3.7%), and passes the marks that were set beforehand."], "members": [{"member": "AlH2(iBu) (Z = H)", "ωB97M-V": 103.6, "PBE0-D3(BJ)": 112.8, "r²SCAN-D4": 104.8, "ωB97M(2)": 102.7, "CCSD(T)": 99.3}, {"member": "AlMe2(iBu) (Z = Me)", "ωB97M-V": 104.4, "PBE0-D3(BJ)": 112.6, "r²SCAN-D4": 105.2, "ωB97M(2)": 104.0, "CCSD(T)": 101.4}, {"member": "Al(iBu)3 (Z = iBu, isobutyl)", "ωB97M-V": 107.8, "PBE0-D3(BJ)": 115.3, "r²SCAN-D4": 107.5, "ωB97M(2)": 106.5, "CCSD(T)": 103.5}, {"member": "Al(iBu)Cl2 (Z = Cl)", "ωB97M-V": 114.5, "PBE0-D3(BJ)": 123.9, "r²SCAN-D4": 115.3, "ωB97M(2)": 114.5, "CCSD(T)": 110.2}], "agreement": {"margin": 4.0, "all methods": {"on_each_member's_sign": {"agree": 4, "disagree": 0}, "on_each_pair's_order": {"agree": 3, "disagree": 0, "too_close_to_tell": 3}}, "PBE0-D3(BJ) against ωB97M-V": {"on_each_member's_sign": {"agree": 4, "disagree": 0}, "on_each_pair's_order": {"agree": 3, "disagree": 0, "too_close_to_tell": 3}, "mean_difference": 8.57, "mean_absolute_difference_as_percent_of_the_mean_size": 8.0, "mean_absolute_difference_in_changes_between_members_as_percent_of_their_mean_size": 18.6}, "r²SCAN-D4 against ωB97M-V": {"on_each_member's_sign": {"agree": 4, "disagree": 0}, "on_each_pair's_order": {"agree": 3, "disagree": 0, "too_close_to_tell": 3}, "mean_difference": 0.625, "mean_absolute_difference_as_percent_of_the_mean_size": 0.7, "mean_absolute_difference_in_changes_between_members_as_percent_of_their_mean_size": 12.5}, "ωB97M(2) against ωB97M-V": {"on_each_member's_sign": {"agree": 4, "disagree": 0}, "on_each_pair's_order": {"agree": 3, "disagree": 0, "too_close_to_tell": 3}, "mean_difference": -0.65, "mean_absolute_difference_as_percent_of_the_mean_size": 0.6, "mean_absolute_difference_in_changes_between_members_as_percent_of_their_mean_size": 12.2}, "CCSD(T) against ωB97M-V": {"on_each_member's_sign": {"agree": 4, "disagree": 0}, "on_each_pair's_order": {"agree": 4, "disagree": 0, "too_close_to_tell": 2}, "mean_difference": -3.97, "mean_absolute_difference_as_percent_of_the_mean_size": 3.7, "mean_absolute_difference_in_changes_between_members_as_percent_of_their_mean_size": 10.8}}}, {"quantity": "the saddle point's enthalpy over the separate reactants at 298 K, in kJ/mol", "methods_and_checks": ["Single points, in Gaussian bases, on PBE0-D3(BJ) structures, with shared vibrational and spin–orbit terms. CCSD(T) is in a triple-zeta basis, with MP2's correction to quadruple zeta. A member may never have been made. The check that follows covers only the members that are marked as within it. A check on 9 measured activation energies (of β-hydride elimination from alkyls of B, Al and Ga, and of the decay of SiH4, Si2H6 and GeH4) missed its marks, as only 5 gave a saddle in PBE0. With ωB97M-V added for such saddles, 9 of the same cases give one, and ωB97M-V is off by a mean of 10 kJ/mol (6.3%), and most on Si2H6, whose saddle lies under its products. Its changes between like molecules are 83% off, and too few are clear for a verdict."], "members": [{"member": "AlH2(iBu) (Z = H)", "note": "It's within the check. In enthalpy the saddle lies below the separate products, so parting those takes more than this barrier.", "ωB97M-V": 93.5, "PBE0-D3(BJ)": 85.5, "r²SCAN-D4": 71.9, "ωB97M(2)": 97.7, "CCSD(T)": 98.0}, {"member": "AlMe2(iBu) (Z = Me)", "note": "It's within the check.", "ωB97M-V": 105.2, "PBE0-D3(BJ)": 97.8, "r²SCAN-D4": 85.7, "ωB97M(2)": 108.8, "CCSD(T)": 108.9}, {"member": "Al(iBu)3 (Z = iBu, isobutyl)", "note": "It's within the check. In enthalpy the saddle lies below the separate products, so parting those takes more than this barrier.", "ωB97M-V": 106.8, "PBE0-D3(BJ)": 99.1, "r²SCAN-D4": 86.5, "ωB97M(2)": 109.7, "CCSD(T)": 109.7}, {"member": "Al(iBu)Cl2 (Z = Cl)", "note": "It's within the check.", "ωB97M-V": 118.5, "PBE0-D3(BJ)": 111.4, "r²SCAN-D4": 99.8, "ωB97M(2)": 122.8, "CCSD(T)": 123.8}], "agreement": {"margin": 4.0, "all methods": {"on_each_member's_sign": {"agree": 4, "disagree": 0}, "on_each_pair's_order": {"agree": 5, "disagree": 0, "too_close_to_tell": 1}}, "PBE0-D3(BJ) against ωB97M-V": {"on_each_member's_sign": {"agree": 4, "disagree": 0}, "on_each_pair's_order": {"agree": 5, "disagree": 0, "too_close_to_tell": 1}, "mean_difference": -7.55, "mean_absolute_difference_as_percent_of_the_mean_size": 7.1, "mean_absolute_difference_in_changes_between_members_as_percent_of_their_mean_size": 3.9}, "r²SCAN-D4 against ωB97M-V": {"on_each_member's_sign": {"agree": 4, "disagree": 0}, "on_each_pair's_order": {"agree": 5, "disagree": 0, "too_close_to_tell": 1}, "mean_difference": -20.0, "mean_absolute_difference_as_percent_of_the_mean_size": 18.9, "mean_absolute_difference_in_changes_between_members_as_percent_of_their_mean_size": 12.4}, "ωB97M(2) against ωB97M-V": {"on_each_member's_sign": {"agree": 4, "disagree": 0}, "on_each_pair's_order": {"agree": 5, "disagree": 0, "too_close_to_tell": 1}, "mean_difference": 3.75, "mean_absolute_difference_as_percent_of_the_mean_size": 3.5, "mean_absolute_difference_in_changes_between_members_as_percent_of_their_mean_size": 6.3}, "CCSD(T) against ωB97M-V": {"on_each_member's_sign": {"agree": 4, "disagree": 0}, "on_each_pair's_order": {"agree": 5, "disagree": 0, "too_close_to_tell": 1}, "mean_difference": 4.1, "mean_absolute_difference_as_percent_of_the_mean_size": 3.9, "mean_absolute_difference_in_changes_between_members_as_percent_of_their_mean_size": 10.4}}}]}